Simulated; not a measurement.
{"formula": "Ti3Cu4", "space_group": "I4/mmm", "property": "surface energy and work function", "of": {"face": "(1 0 1)", "termination": "half a plane of Ti, with Cu at 0.41 Å and Ti at 0.90 Å beneath it as cut"}, "method": {"name": "r²SCAN on a slab", "program": "dft", "known_error": "In our r²SCAN tests on four faces of Fe and Ni, work functions were 0.25 to 1.0 eV too low, and Fe's mean surface energy matched measurement; other magnets' are untested."}, "notes": ["The slab was started in the crystal's magnetic order, and no other was tried at the face.", "The surface stress is rough: in our test on one face of a metal, it went from 0.8 to 1.9 N/m with the mesh and the thickness.", "The moments are sizes, for each element's outermost atoms, however deep those lie. Each is within a sphere whose radius is about 0.4 of its atom's shortest bond, so a change in that bond at the face changes the value by that alone.", "The cut leaves half of one plane on each side, and a face that ends in a whole plane can have very different values.", "The cut breaks 28.9 Ti–Cu (2.61 to 2.66 Å), 16.0 Ti–Ti (2.78 to 3.11 Å) and 12.8 Cu–Cu (2.54 Å) bonds per nm², for the two new faces together.", "The slab is bare and stoichiometric. A learned potential (PET-OMat) chose its cut and starting positions, from which r²SCAN relaxed it. A reconstruction may have been missed, and no other thickness was tried.", "The remaining notes are on the crystal's structure and ground state.", "r²SCAN can give a metal moments that are too large, or that the real one lacks, and can choose the wrong order."], "caution": "The crystal's structure or ground state is in some doubt; see the notes after the results.", "structure": {"cell": {"a": 3.113, "c": 19.793}, "sites": [["Ti", "2a", 0, 0, 0], ["Ti", "4e", 0, 0, 0.293], ["Cu", "4e", 0, 0, 0.1342], ["Cu", "4e", 0, 0, 0.4295]], "relaxed_in": "r²SCAN", "starting_structure": "a measured one from the Crystallography Open Database", "slab": {"atoms": 56, "thickness_A": 12.3, "surface_cell": {"a": 3.11, "b": 20.04, "gamma": 90.0}}}, "values": {"surface_energy_J_per_m2": 2.31, "work_function_eV": 3.68, "tensile_surface_stress_averaged_over_directions_N_per_m": 2.0, "outer_atoms_move_out_from_slab_middle_A": {"Ti": -0.15}, "moment_within_spheres_of_topmost_atoms_μB": {"Ti": 1.2}, "their_moment_within_spheres_in_the_crystal_μB": {"Ti": 0.38}}, "ground_state": {"method": "r²SCAN", "program": "dft", "energy_above_hull_meV_per_atom": 0, "magnetic_order": "antiferromagnetic", "kind_of_order_is_decided_in_this_method": false}, "notes_on_the_results": {"notes": ["Another cut of this face gives 2.33 J/m², as the mean of its two sides.", "The remaining notes are on the crystal's structure and ground state.", "The magnetic order is undecided, since the lowest states are too close to rank with confidence."]}, "run_times": {"this_property": ["The learned potential PET-OMat, first guess at the structure, which DFT may not use (14 atoms): 7 s on 4 vCPUs (Intel Xeon).", "The learned potential PET-OMat, screening and relaxations of candidate slabs, 3 runs (at most 96 atoms): from 31 s (1 face) to 1.7 min (11 faces) on 16 vCPUs, summing to 2.9 min.", "r²SCAN relaxation in a fixed cell, 4 runs (spin-polarised, cell with vacuum): from 1.7 min (14 atoms, 144 k-points, 4 steps) to 1.7 h (56 atoms, 24 k-points, 5 steps) on 16 vCPUs (AMD EPYC), summing to 3.7 h.", "r²SCAN single point (70 atoms, 39 k-points, spin-polarised, cell with vacuum): 11 min on 32 vCPUs (AMD EPYC).", "r²SCAN single point, 6 runs (spin-polarised): from 55 s (14 atoms, 324 k-points, cell with vacuum) to 4.3 h (56 atoms, 54 k-points, cell with vacuum) on 16 vCPUs (AMD EPYC), summing to 5.3 h.", "Together these used 151 vCPU-hours.", "These runs were for 4 cuts of its faces together."]}}